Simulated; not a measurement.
{"formula": "SmEr3S6", "space_group": "P2_1/m", "property": "surface energy and band edges", "of": {"face": "(3 0 -1)", "termination": "S, with 2 S at 0.23 Å, S at 0.44 Å and 2 S at 1.02 Å beneath it as cut"}, "method": {"name": "r²SCAN on a slab, with HSE06 for the band edges that are marked so", "program": "our DFT code", "known_error": "In our tests on ten faces, ionisation energies were on average 0.4 eV off in HSE06 and 0.8 in r²SCAN, and up to 1.1 and 1.7 too low (MgO), and seven faces' affinities 0.3 and 0.4 eV off on average, and up to 0.9 and 1.2; the surface energy is untested."}, "notes": ["The band edges are the crystal's own, and leave out the face's states in the gap.", "The cut breaks 8.0 Er–S (2.68 to 2.90 Å) and 4.8 Sm–S (2.94 to 3.00 Å) bonds per nm², for the two new faces together.", "The slab is bare and stoichiometric. A learned potential (PET-OMat) chose its cut and starting positions, from which r²SCAN relaxed it, with its middle held. A reconstruction may have been missed.", "The remaining notes are on the crystal's structure and ground state.", "Sm and Er are calculated as trivalent, with their 4f electrons held in the core, so those moments and levels are left out. Their PAW files are pslibrary's, regenerated with an added f projector that was set by agreement with VASP.", "Sm's empty 4f level may really lie below the conduction band, and narrow the gap.", "The gap in r²SCAN is typically 20 to 30% too narrow, by our tests."], "caution": "Some of these results are doubtful; see the notes after them.", "values": {"surface_energy_J_per_m2": 0.68, "ionisation_energy_eV": 6.4, "electron_affinity_eV": 5.04, "ionisation_energy_hse06_eV": 6.76, "electron_affinity_hse06_eV": 4.92, "gap_at_face_eV": 0.66, "filled_surface_states_above_valence_top_eV": 0.52, "empty_surface_states_below_conduction_bottom_eV": 0.18, "tensile_surface_stress_averaged_over_directions_N_per_m": 1.3, "outer_atoms_move_out_from_slab_middle_A": {"S": -0.14}}, "structure": {"cell": {"a": 10.965, "b": 3.933, "c": 11.23, "beta": 108.84}, "sites": [["Sm", "2e", 0.0475, 0.25, 0.1938], ["Er", "2e", 0.1613, 0.25, 0.5858], ["Er", "2e", 0.4384, 0.25, 0.3324], ["Er", "2e", 0.681, 0.25, 0.0023], ["S", "2e", 0.1159, 0.25, 0.9633], ["S", "2e", 0.3955, 0.25, 0.56], ["S", "2e", 0.4775, 0.25, 0.1122], ["S", "2e", 0.738, 0.25, 0.7733], ["S", "2e", 0.8046, 0.25, 0.2511], ["S", "2e", 0.9183, 0.25, 0.5949]], "relaxed_in": "r²SCAN", "starting_structure": "a calculated one from the Materials Project", "slab": {"atoms": 100, "thickness_A": 18.3, "surface_cell": {"a": 3.93, "b": 31.88, "gamma": 90.0}}}, "ground_state": {"method": "r²SCAN", "program": "our DFT code", "energy_above_hull_meV_per_atom": 0, "magnetic_order_without_4f_moments": "none"}, "notes_on_the_results": {"notes": ["The surface stress isn't converged with thickness: a thinner slab gives 1.6 N/m.", "The band edges leave out the 4f levels of Sm and Er, which may really lie in the gap and set the ionisation energy or the affinity."]}, "run_times": {"this_property": ["The learned potential PET-OMat, first guess at the structure, which DFT may not use (20 atoms): 14 s on 4 vCPUs (AMD EPYC).", "The learned potential PET-OMat, screening and relaxations of candidate slabs, 3 runs (at most 128 atoms): from 1.7 min (1 face) to 8.2 min (13 faces) on 16 vCPUs, summing to 12 min.", "Our DFT code, r²SCAN relaxation in a fixed cell, 6 runs (cell with vacuum): from 14 s (20 atoms, 10 k-points, 6 steps) to 1.9 min (100 atoms, 5 k-points, 7 steps) on 16 vCPUs (AMD EPYC), summing to 4.3 min.", "Our DFT code, r²SCAN single point, 7 runs: from 8 s (20 atoms, 80 k-points) to 64 s (100 atoms, 8 k-points, cell with vacuum) on 16 vCPUs (AMD EPYC), summing to 3.2 min.", "Our DFT code, r²SCAN single point, 7 runs (20 atoms): from 14 s (8 k-points, cell with vacuum) to 21 s (12 k-points, cell with vacuum) on 4 vCPUs (AMD EPYC), summing to 2.2 min.", "Our DFT code, r²SCAN single point with band energies, 3 runs (cell with vacuum): from 36 s (40 atoms, 12 k-points, bands at 21 k-points) to 1.9 min (100 atoms, 8 k-points, bands at 15 k-points) on 16 vCPUs (AMD EPYC), summing to 3.1 min.", "Our DFT code, r²SCAN single point with band energies, 2 runs (20 atoms, bands at 1 k-point): 13 s (18 k-points) and 20 s (48 k-points) on 4 vCPUs (AMD EPYC).", "Our DFT code, HSE06 single point, 2 runs: 2.5 min (20 atoms, 48 k-points) and 32 min (60 atoms, 5 k-points, cell with vacuum) on 32 vCPUs (AMD EPYC).", "Our DFT code, HSE06 single point, 2 runs (20 atoms, 8 k-points, cell with vacuum): 3.9 to 5.0 min each on 16 vCPUs.", "Together these used 27 vCPU-hours.", "These runs were for 3 cuts of its faces together."]}}